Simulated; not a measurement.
{"formula": "TiGe2O6", "space_group": "C2/c", "property": "point defect", "of": {"defect": "N on O's site", "site": ["O", "8f", 0.1418, 0.23, 0.2448]}, "method": {"name": "r²SCAN supercell at one k-point, searched from several starting structures in PBEsol, corrected for its size, and set against HSE06's band edges", "program": "VASP 6.6.1, with our DFT code for the band edges and the permittivity, and pydefect 0.10.1 for the correction", "known_error": "Twenty-four acceptors' levels were 0.26 eV from measured ones on average, and mostly too deep; formation energies were 0.5 eV off for Schottky and Frenkel pairs, nearly all in halides, and a like calculation of neutral oxygen vacancies was 0.8 eV off."}, "notes": ["Only the nearest neighbours are listed, so longer bonds may be left out.", "The remaining notes are on the crystal's structure and ground state.", "In a wide-gap oxide of Ti, V, Nb, Ta, Mo or W, the gap in r²SCAN is typically 0 to 15% below the measured edge of absorption, by our tests."], "caution": "Some of these results are doubtful; see the notes after them.", "values": {"stable_charges": null, "transition_levels": null, "formation_energy_with_fermi_level_at_valence_band_top_eV": null, "formation_energy_with_fermi_level_in_mid_gap_eV": null}, "structure": {"cell": {"a": 9.968, "b": 8.89, "c": 5.554, "beta": 109.84}, "sites": [["Ti", "4e", 0, 0.1019, 0.25], ["Ge", "8f", 0.2049, 0.4139, 0.2571], ["O", "8f", 0.1075, 0.0681, 0.6252], ["O", "8f", 0.1346, 0.4768, 0.9442], ["O", "8f", 0.1418, 0.23, 0.2448]], "relaxed_in": "r²SCAN", "starting_structure": "a calculated one from the Alexandria database"}, "ground_state": {"method": "r²SCAN", "program": "our DFT code", "energy_above_hull_meV_per_atom": 51, "magnetic_order": "none"}, "notes_on_the_results": {"notes": ["Charges from +3 to −1 were calculated, in a supercell of 72 atoms whose images lie 10.0 Å apart. There, at one mean-value k-point, away from Γ, VASP relaxed 17 defect structures with PBEsol, and then, with r²SCAN, the best at each charge that the defect held. A relaxation stops, often at its first step in the second functional, once it is predicted to gain under 4 meV more in the first or 8 meV in the second, and that gain is counted. One that runs out of steps may have up to 50 meV left. The size correction (after Kumagai and Oba) uses a static permittivity of 9.3 to 13.0 by axis. Of three sites it is on the one that is lowest at a charge of −1, by 0.18 and 0.56 eV in PBEsol. Its other charges were started only there, and on another site its levels may differ.", "The band edges are HSE06's, by our DFT code, 5.1 eV apart. Aligned by the mean electrostatic potential, HSE06's valence-band top lies 0.80 eV below r²SCAN's, and its conduction-band bottom 0.53 eV above r²SCAN's, whose gap is 3.80 eV with the supercell's settings. Unless it is said below, a deep level stays put while those edges move, so its depth changes by that edge's shift.", "The defect's levels aren't settled, since at a charge of +2 the whole cell rearranged. Started from the same rearrangement, the perfect supercell gains nothing that matters in PBEsol, so the rearrangement is the defect's own, and reaches too far for this cell.", "The study goes on without counting those runs of the defect, so none of the numbers below is settled. That leaves no calculated state at a charge of +2, though one there may be stable. It may lie far lower, so any formation energy below may be far too high, and any charge beyond those that were calculated is a guess. As the Fermi level rises through the gap, the defect's charge goes from +3 to 0, then −1. (+3/0) isn't settled: at a charge of +2, a state that holds its electron may be missing. Whatever that state's energy, the charges +3 and +1 cross 2.07 eV above the valence-band top and 3.06 eV below the conduction-band bottom. The charge of 0 may not be stable at all, since the state at a charge of +2 may lie lower. (0/−1) lies 2.34 eV above the valence-band top and 2.78 eV below the conduction-band bottom. A missing state could only deepen the acceptor level.", "At a charge of −1, it has 2 Ge at 1.80 to 1.99 Å and 1 Ti at 1.92 Å, where O had 1 Ge at 1.74 Å and 1 Ti at 1.82 Å, and lies 0.7 Å off the site. At a charge of 0, with one unpaired electron and 73% of the atoms' spin on one N, it has 2 Ge at 1.85 to 2.13 Å and 1 Ti at 2.06 Å, where O had 1 Ge at 1.74 Å and 1 Ti at 1.82 Å, and lies 0.6 Å off the site. At a charge of +3, it has 1 O at 1.21 Å, where O had 1 Ge at 1.74 Å and 1 Ti at 1.82 Å (of which 1 Ti is now 2.43 Å away and 1 Ge is now 2.02 Å away), and lies 0.8 Å off the site, and one Ge atom has moved 1.2 Å off its site.", "Formation energy, not settled: 2.92 eV with the Fermi level in mid-gap (−2.93 eV at the valence-band top and 0.36 eV at the conduction-band bottom), under the conditions of growth that favour the defect most, with chemical potentials, counted from the elements at 0 K, of −1.03 eV for N and −2.73 eV for O, in equilibrium with elemental Ge, N₂ gas at 1000 K and 1 bar and solid GeO₂ from the Materials Project. Where the energy is below zero, the defect would form until it had moved the Fermi level. These energies put the crystal 51 meV per atom above its competing phases of other formulas, so it is taken as level with them, which narrows the chemical potentials' range or fixes them.", "At a charge of 0 the defect can capture an electron from the conduction-band bottom, which frees 2.78 eV. Its luminescence isn't settled, since its levels aren't, so these numbers are only for information. The atoms then move, by 2.5 amu^½ Å in mass-weighted distance, and give 1.22 eV to phonons, so the emission peaks at 1.57 eV. Of that relaxation, 0.37 eV is the correction for the cell's size, mostly for the ions' polarisation beyond it. The motion and its forces are only those within the cell. By the forces that set off that motion, the phonons' mean energy is 61 meV, and so the Huang–Rhys factor is 20. That makes the band 0.64 eV wide at half its height in the cold, and 0.71 eV at 300 K. The two states' parabolas cross 0.50 eV up, which is the classical barrier to capture without light. Any error in HSE06's gap passes into these energies.", "At a charge of +3 and +2 at least one starting structure didn't settle, or rearranged the whole cell, and is left out.", "These further numbers aren't settled. A state at a charge of +2 isn't counted, since the whole cell rearranged. If it is counted, then by r²SCAN's own states, at +3, +2, +1, 0 and −1, (+3/+2) lies 1.70 eV above the valence-band top, and (+2/0) lies 2.18 eV above the valence-band top."]}, "run_times": {"this_property": ["Our DFT code, r²SCAN single point (18 atoms, 36 k-points): 8 s on 4 vCPUs (AMD EPYC).", "Our DFT code, HSE06 single point with band energies (18 atoms, 30 k-points, bands at 3 k-points): 69 s on 16 vCPUs (AMD EPYC).", "Our DFT code, r²SCAN single point with band energies (18 atoms, 90 k-points, bands at 4 k-points): 14 s on 4 vCPUs (AMD EPYC).", "Our DFT code, r²SCAN DFPT Γ-point phonons, permittivity and Born charges with their ground state (18 atoms, 36 k-points, further k-points of its own for the field's response): 34 s on 16 vCPUs (AMD EPYC).", "pydefect, finite-size charge corrections, 20 runs: 2 to 3 s each on 4 vCPUs (AMD EPYC), summing to 42 s.", "Its runs, timed or not, include those on the perfect crystal, and any on an element, but not those behind its hull of competing phases."]}}